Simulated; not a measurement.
{"property": "energy of a planar fault", "host": "AlAs", "host_structure": "zinc-blende", "fault": "coherent twin boundary on (1 1 1)", "condition": "2×10²⁰ free holes per cm³", "series": ["The coherent twin boundary on (1 1 1) in zinc-blende AlAs, by free carriers"], "definition": "The energy is the excess over the perfect crystal, for each unit of the fault's area. The twin is a rotated one, which keeps the crystal's polarity. The carriers have a uniform background of opposite charge in place of dopants, in the neutral crystal's lattice. The smearing weakens their binding, and a deep level can draw only on the carriers of this short cell.", "method": "r²SCAN, with plane waves and PAW, in a periodic cell of 44 atoms with no vacuum, and two boundaries in its 72 Å. The stacking defines the structure, so none was searched for. The atoms and the cell relaxed along the normal, keeping the threefold symmetry. The plane waves faded out smoothly about a cutoff of 390 eV, with Gaussian smearing of 0.1 eV, and energies are taken to zero width. It was relaxed on 13×13×1 k-points, and its energy is on 25×25×2. The DFT code's search for lower electronic states ran on each final structure, and included magnetic ones. HSE06, PBEsol and LDA repeated it as single points on r²SCAN's structures, at 300, 300 and 300 eV. The structures were scaled by 0.999 for PBEsol and 0.991 for LDA, which brings the pure host to that functional's own volume. HSE06 took the coarser mesh, and its energies add r²SCAN's change from that to the finer one. There is no spin–orbit coupling, and no vibration or temperature. Neighbours are listed out to 3.00 Å, or to 1.22 times the nearest one's distance if that is more.", "known_errors": "Against measured intrinsic, I2 and single Shockley faults in 20 semiconductors, the median error was 10% (6 mJ/m²) in r²SCAN, 11% in HSE06, 18% in PBEsol and 29% in LDA. r²SCAN missed by a factor of 1.7 to 4.6 in ZnO, where it was low, and in GaN, InN, BeO, ZnS and ZnSe, where it was high. Other stackings' energies weren't checked. Cells half as long again moved 14 faults' energies by 1.2 mJ/m² (0.5%) on average, and at most by 9 (2.5%). The effect of strain or of carriers hasn't been checked against measurements.", "fault_energy_mJ_per_m2": {"r2SCAN": 11.5, "HSE06": 9.6, "PBEsol": 6.7, "LDA": 7.1}, "agreement": "The methods agree on the sign. They span 4.8, or 55% of their mean size.", "at_the_fault_r2SCAN": {"energy_for_each_cell_of_the_plane_meV": 10.0, "area_of_that_cell_ang2": 13.96, "on_the_coarser_mesh_mJ_per_m2": 11.4, "expansion_along_the_normal_ang": 0.016, "layers_by_cubic_or_hexagonal_stacking": "ccccchcccccccccchccccc", "nearest_inequivalent_atoms": [{"element": "As", "height_ang": -5.34, "stacking": "cubic", "neighbours_ang": "4 Al at 2.459", "bader_charge_e": -2.1}, {"element": "Al", "height_ang": -4.52, "stacking": "cubic", "neighbours_ang": "4 As at 2.459", "bader_charge_e": 2.11}, {"element": "As", "height_ang": -2.06, "stacking": "cubic", "neighbours_ang": "4 Al at 2.461", "bader_charge_e": -2.1}, {"element": "Al", "height_ang": -1.23, "stacking": "hexagonal", "neighbours_ang": "3 As at 2.461, 1 As at 2.467", "bader_charge_e": 2.11}, {"element": "As", "height_ang": 1.23, "stacking": "hexagonal", "neighbours_ang": "3 Al at 2.459, 1 Al at 2.467", "bader_charge_e": -2.1}, {"element": "Al", "height_ang": 2.05, "stacking": "cubic", "neighbours_ang": "4 As at 2.459", "bader_charge_e": 2.11}, {"element": "As", "height_ang": 4.51, "stacking": "cubic", "neighbours_ang": "4 Al at 2.459", "bader_charge_e": -2.1}, {"element": "Al", "height_ang": 5.33, "stacking": "cubic", "neighbours_ang": "4 As at 2.459", "bader_charge_e": 2.11}]}, "perfect_crystal_r2SCAN": {"space_group": "F-43m (216)", "unstrained_cell_to_which_the_indices_refer": {"a_ang": 5.679, "b_ang": 5.679, "c_ang": 5.679, "alpha": 90.0, "beta": 90.0, "gamma": 90.0}, "bulk_modulus_at_fixed_shape_and_sites_GPa": 76, "unstrained_gap_eV": 1.81, "atoms": [{"element": "As", "neighbours_ang": "4 Al at 2.459", "bader_charge_e": -2.1}, {"element": "Al", "neighbours_ang": "4 As at 2.459", "bader_charge_e": 2.11}]}, "structure_r2SCAN": {"space_group": "P6_3mc (186)", "cell_ang": [[4.016, 0.0, 0.0], [2.008, 3.478, 0.0], [0.0, 0.0, 72.162]], "atoms_ang": ["Al 0.000 0.000 -0.016", "As 0.000 0.000 2.443", "Al 4.016 2.318 3.263", "As 4.016 2.318 5.722", "Al 2.008 1.159 6.542", "As 2.008 1.159 9.001", "Al 0.000 0.000 9.821", "As 0.000 0.000 12.280", "Al 4.016 2.318 13.099", "As 4.016 2.318 15.558", "Al 2.008 1.159 16.385", "As 2.008 1.159 18.852", "Al 4.016 2.318 19.672", "As 4.016 2.318 22.129", "Al 0.000 0.000 22.950", "As 0.000 0.000 25.408", "Al 2.008 1.159 26.229", "As 2.008 1.159 28.687", "Al 4.016 2.318 29.508", "As 4.016 2.318 31.966", "Al 0.000 0.000 32.787", "As 0.000 0.000 35.245", "Al 2.008 1.159 36.065", "As 2.008 1.159 38.524", "Al 4.016 2.318 39.344", "As 4.016 2.318 41.803", "Al 0.000 0.000 42.623", "As 0.000 0.000 45.082", "Al 2.008 1.159 45.902", "As 2.008 1.159 48.361", "Al 4.016 2.318 49.180", "As 4.016 2.318 51.639", "Al 0.000 0.000 52.466", "As 0.000 0.000 54.933", "Al 4.016 2.318 55.753", "As 4.016 2.318 58.210", "Al 2.008 1.159 59.031", "As 2.008 1.159 61.489", "Al 0.000 0.000 62.310", "As 0.000 0.000 64.768", "Al 4.016 2.318 65.589", "As 4.016 2.318 68.047", "Al 2.008 1.159 68.868", "As 2.008 1.159 71.326"]}, "notes_on_the_results": {"doubts": ["In HSE06 the DFT code warned of excitonic_instability. That is a numerical caution on a cell with little or no gap, and not a finding."]}, "run_times": ["r²SCAN relaxation of the perfect crystal, in the DFT code (2 atoms): 7 s on 8 vCPUs (AMD EPYC).", "r²SCAN relaxation of a fault, with single points of it and of the perfect crystal, in the DFT code (44 atoms): 683 s on 16 vCPUs (AMD EPYC 9755).", "HSE06 single points on r²SCAN's structures, in the DFT code (44 atoms): 591 s on 32 vCPUs (AMD EPYC).", "PBEsol search for the perfect crystal's volume, in the DFT code (2 atoms): 4 s on 8 vCPUs (AMD EPYC).", "PBEsol single points on r²SCAN's structures, in the DFT code (44 atoms): 794 s on 16 vCPUs (Intel Xeon).", "LDA search for the perfect crystal's volume, in the DFT code (2 atoms): 10 s on 8 vCPUs (Intel Xeon).", "LDA single points on r²SCAN's structures, in the DFT code (44 atoms): 531 s on 16 vCPUs (Intel Xeon)."]}